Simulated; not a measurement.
{"formula": "W2Rh9Pt", "space_group": "P4/mmm", "property": "optical response and colour of a metal", "method": {"name": "r²SCAN", "program": "dft", "known_error": "In our tests on 21 metals, its reflectance near 633 nm missed the measured one by 4 percentage points in the median, but by 19 to 28 in copper, TiN and AuAl₂, and in an earlier test by 38 in VN."}, "notes": ["The spectrum is that of independent particles, without local fields or spin–orbit coupling. The free electrons' damping isn't calculated, but taken as 0.1 eV. The transitions between bands are smeared by 0.1 eV, and their lifetimes, which would smooth peaks and dips, are left out.", "A reflectance is a flat surface's at normal incidence, and the colour is that of its mirror reflection in daylight. They and ε are means over polarisations. The film is free-standing and has that mean ε, and the sunlight is AM1.5G. The sphere is far smaller than the wavelength, and a value for a range is a mean over photon energy.", "The lowest plasmon is taken as the first energy at which ε₁ rises through zero with an ε₂ under 2, or under 5 if that zero is sharp. The strongest peak of energy loss can lie far higher. Over 8 eV ε₁ often grazes zero, so the plasmon can be many eV wide, and another zero could have counted. Its energy hasn't been tested against measurement."], "values": {"unscreened_plasma_energy_of_free_electrons_eV": 5.23, "least_unscreened_plasma_energy_over_polarisations_eV": 4.11, "polarisation_of_plasmon_and_onset": "across c", "lowest_plasmon_eV": 9.6, "interband_onset_eV": null, "reflectance_percent": {"450 nm": 70, "550 nm": 70, "633 nm": 73, "650 nm": 73}, "permittivity_at_633_nm": {"ε1": -18, "ε2": 47}, "interband_ε2": {"0.5 eV": 107, "0.75 eV": 94, "1 eV": 78, "1.25 eV": 66, "1.5 eV": 65, "2 eV": 45, "3 eV": 26, "5 eV": 6.9}, "plasmonic_quality_−ε1/ε2_at_633_nm": 0.39, "colour_CIELAB": {"L*": 87, "a*": 2, "b*": 1, "C*": 2}, "sunlight_absorbed_by_an_opaque_piece_percent": 27, "daylight_through_a_10_nm_film_percent": 9, "width_of_hyperbolic_range_eV": 0.0, "absorption_of_a_small_sphere_in_water_um2_per_um3": {"400 to 700 nm": 7.0, "700 to 1350 nm": 2.2}, "mean_interband_ε2_from_800_to_2500_nm": 80}, "structure": {"cell": {"a": 3.84, "c": 11.492}, "sites": [["W", "2g", 0, 0, 0.3286], ["Rh", "1c", 0.5, 0.5, 0], ["Rh", "2e", 0, 0.5, 0.5], ["Rh", "2h", 0.5, 0.5, 0.3359], ["Rh", "4i", 0, 0.5, 0.1738], ["Pt", "1a", 0, 0, 0]], "relaxed_in": "r²SCAN", "starting_structure": "a calculated one from the Alexandria database"}, "ground_state": {"method": "r²SCAN", "program": "dft", "energy_above_hull_meV_per_atom": 17, "magnetic_order": "none"}, "notes_on_the_results": {"notes": ["The free electrons' plasma energy is 5.23 eV (5.7 across c and 4.1 along c). The plasmon is given for light polarised across c, where the crystal conducts best. With the transitions between bands, the lowest plasmon lies at 9.60 eV, where that polarisation's ε₁ rises through zero and ε₂, with the free electrons' part, is 1.6.", "For light polarised across c, the ε₂ of the transitions between bands is already over 1 at 0.3 eV, the lowest energy that is looked at, so no onset is given. A clear window, in which it stays under 1 just above the plasmon, is looked for only where the plasmon lies under 5 eV.", "At 633 nm, depending on the polarisation, it reflects 72% across c and 76% along c, a contrast of 4 points.", "The absorption of a small sphere of it in water has no strong, clear peak between 0.5 and 5 eV, but rises to 48 μm² per μm³ by 5 eV. The sphere's plasmon needs ε₁ near −3.5 and a small ε₂.", "From 0.56 eV to 1.54 eV, ε₁ is negative for one polarisation and positive for another. But to count as hyperbolic it has to be larger in size than ε₂ in both, and no such range is 0.05 eV wide. Within that stretch it comes nearest at 0.76 eV, where ε is −33 + 99i across c and 24 + 100i along c."]}, "run_times": {"this_property": ["r²SCAN single point with independent-particle optics (12 atoms, 384 k-points, 192-point k-mesh for the optics, 216 bands, k·p interpolation between the k-points): 3.2 min on 4 vCPUs (AMD EPYC)."]}}